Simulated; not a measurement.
{"formula": "CuAsSe2", "space_group": "Pnma", "property": "effective masses", "method": {"name": "r²SCAN+rVV10 without spin–orbit coupling or phonons, as the bare bands' conductivity masses, averaged over each edge's carriers at 300 K", "program": "The DFT code and BoltzTraP2 26.3.1"}, "notes": ["The layers lie in the ab plane.", "A carrier's mass is the harmonic mean over directions.", "The distance to the next band is the least at one k-point, among the states within 0.1 eV of the edge.", "Coordinates of k are in the reciprocal axes of the conventional cell.", "The remaining notes are on the crystal's structure and ground state.", "r²SCAN+rVV10 puts Cu's and Ag's filled d levels too high, so such a compound's gap is typically 0.6 to 1.1 eV too narrow, and can close."], "caution": "Some of these results are doubtful; see the notes after them.", "structure": {"cell": {"a": 6.182, "b": 3.814, "c": 14.755}, "sites": [["Cu", "4c", 0.2391, 0.25, 0.173], ["As", "4c", 0.2504, 0.25, 0.9332], ["Se", "4c", 0.1338, 0.25, 0.5927], ["Se", "4c", 0.3565, 0.25, 0.3269]], "relaxed_in": "r²SCAN+rVV10", "starting_structure": "a calculated one from the Open Quantum Materials Database"}, "values": {"electron_mass_mₑ": 0.35, "electron_masses_by_direction_mₑ": {"along b": 0.14, "along c": 1.2, "along a": 3.7}, "electron_mass_within_layers_mₑ": 0.26, "electron_density_of_states_mass_mₑ": 1.3, "effective_density_of_conduction_states_at_300_K_per_cm3": 3.5e+19, "conduction_bottom_at": "near k = (0.4, 0, 0)", "distance_to_the_next_conduction_band_eV": 0.0, "hole_mass_mₑ": 0.62, "hole_masses_by_direction_mₑ": {"along b": 0.29, "along a": 1.3, "along c": 1.7}, "hole_mass_within_layers_mₑ": 0.47, "hole_density_of_states_mass_mₑ": 1.5, "effective_density_of_valence_states_at_300_K_per_cm3": 4.4e+19, "valence_top_at": "near k = (0.18, 0, 0)", "distance_to_the_next_valence_band_eV": 0.0}, "ground_state": {"method": "r²SCAN+rVV10", "program": "dft", "energy_above_hull_meV_per_atom": 23, "magnetic_order": "none"}, "notes_on_the_results": {"notes": ["HSE06 puts the conduction bottom near k = (0.25, 0, 0), so the electrons' masses may differ from these.", "The gap of these bands, 0.33 eV, is well under HSE06's with spin–orbit coupling, 0.92, so a light band's mass is probably too light."], "on_the_method": {"known_error": "These bands' gap is far from HSE06's, which our tests don't cover, and a light band's mass can then be off by a factor of two or more."}}, "run_times": {"this_property": ["r²SCAN+rVV10 single point with band energies, 6 runs (16 atoms, 80 k-points): from 13 s (bands at 42 k-points) to 37 s (bands at 320 k-points) on 16 vCPUs (AMD EPYC), summing to 2.9 min.", "r²SCAN+rVV10 single point with band energies (16 atoms, 80 k-points, bands at 1 k-point): 24 s on 4 vCPUs (AMD EPYC).", "BoltzTraP2, band interpolation and Boltzmann transport (16 atoms, 10 bands, 658 irreducible k-points): 13 s on 4 vCPUs (Intel Xeon).", "Together these used 49 vCPU-minutes."]}}